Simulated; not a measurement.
{"formula": "RbLiCuF6", "space_group": "Imma", "property": "a calculation that gave no result", "of": {"calculation": "magnetocrystalline anisotropy", "settings": {"functional": "r2SCAN", "self-consistent": false}}, "method": {"name": "magnetocrystalline anisotropy, for the crystal as relaxed in r²SCAN", "program": "dft"}, "notes": ["The remaining notes are on the crystal's structure and ground state.", "r²SCAN can choose the wrong magnetic order, or give one to a crystal that really has none."], "caution": "The crystal's structure or ground state is in some doubt; see the notes after the results.", "structure": {"cell": {"a": 6.676, "b": 7.315, "c": 10.128}, "sites": [["Rb", "4e", 0, 0.25, 0.5999], ["Li", "4c", 0.25, 0.25, 0.25], ["Cu", "4a", 0, 0, 0], ["F", "4e", 0, 0.25, 0.3293], ["F", "4e", 0, 0.25, 0.9416], ["F", "16j", 0.193, 0.0437, 0.1179]], "relaxed_in": "r²SCAN", "starting_structure": "a calculated one from the Alexandria database"}, "ground_state": {"method": "r²SCAN", "program": "dft", "energy_above_hull_meV_per_atom": 58, "magnetic_order": "antiferromagnetic"}, "notes_on_the_results": {"notes": ["The anisotropy is not settled, since spin–orbit coupling cants the spins or mixes the levels too strongly for second variation to hold. Second variation gives K = 0.65 MJ/m³, which isn't given as a value. Spin–orbit coupling is added to the collinear state by second variation. In r²SCAN the spin moments within atomic spheres are Cu ±0.61 μB. Without spin–orbit coupling, and on a rough k-mesh, the gap is about 0.3 eV. The finest k-mesh has 864 points, with 263 empty bands and a smearing of 0.05 eV.", "The remaining notes are on the crystal's structure and ground state.", "Started from a learned potential's guess instead, DFT relaxes the crystal into another form, with space group C2/m and 13.54 Å³ per atom, which is 4 meV per atom lower.", "Without a U, the gap in r²SCAN of a compound with moments on an open d shell can be several times too narrow."]}, "run_times": {"this_calculation": ["r²SCAN single point with force-theorem magnetic anisotropy, 3 runs (36 atoms, 32 k-points, spin-polarised): from 46 s to 23 min (864-point k-mesh for the non-self-consistent bands) on 16 vCPUs, summing to 37 min.", "pymatgen, Ewald sums of magnetic dipoles: 2 s on 4 vCPUs (AMD EPYC).", "Together these used 9.9 vCPU-hours."]}}